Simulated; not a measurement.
{"formula": "Sc8CN3", "space_group": "R-3m", "property": "surface energy and work function", "of": {"face": "(0 1 -1 2)", "terminations": ["Sc4N2, with Sc4CN at 2.31 Å beneath it as cut", "Sc4CN, with Sc4N2 at 2.31 Å beneath it as cut"]}, "method": {"name": "r²SCAN on a slab", "program": "dft", "known_error": "In our r²SCAN tests, work functions were 0.2 eV too low on average and up to 0.7 (37 faces of 16 crystals), and five elements' mean surface energies within 21% of measurement; compounds' are untested."}, "notes": ["The surface stress is rough: in our test on one face of a metal, it went from 0.8 to 1.9 N/m with the mesh and the thickness.", "The cut breaks 37.6 Sc–Sc (3.07 to 3.48 Å), 7.1 Sc–N (2.23 Å) and 2.4 Sc–C (2.25 Å) bonds per nm², for the two new faces together.", "The slab's two sides differ, so its energy and stress are their means, and any pair of numbers is in the order of the terminations.", "The slab is bare and stoichiometric. A learned potential (PET-OMat) chose its cut and starting positions, from which r²SCAN relaxed it, with its middle held. A reconstruction may have been missed, and no other thickness was tried."], "structure": {"cell": {"a": 6.489, "c": 16.127}, "sites": [["Sc", "6c", 0, 0, 0.2579], ["Sc", "18h", 0.1657, 0.8343, 0.5906], ["C", "3a", 0, 0, 0], ["N", "9e", 0.5, 0, 0]], "relaxed_in": "r²SCAN", "starting_structure": "a calculated one from the Alexandria database", "slab": {"atoms": 36, "thickness_A": 13.8, "surface_cell": {"a": 6.49, "b": 6.55, "gamma": 90.0}}}, "values": {"mean_surface_energy_J_per_m2": 1.3, "work_function_eV": [2.67, 2.73], "mean_tensile_surface_stress_averaged_over_directions_N_per_m": 1.7, "outer_atoms_move_out_from_slab_middle_A": [{"Sc": -0.07, "N": -0.05}, {"Sc": -0.05, "C": -0.05, "N": -0.1}]}, "ground_state": {"method": "r²SCAN", "program": "dft", "energy_above_hull_meV_per_atom": 25, "magnetic_order": "none"}, "run_times": {"this_property": ["The learned potential PET-OMat, first guess at the structure, which DFT may not use (12 atoms): 9 s on 4 vCPUs (Intel Xeon).", "The learned potential PET-OMat, screening and relaxations of candidate slabs, 3 runs (at most 112 atoms): from 34 s (1 face) to 3.4 min (12 faces) on 16 vCPUs, summing to 5.3 min.", "r²SCAN relaxation in a fixed cell (24 atoms, 36 k-points, cell with vacuum, 7 steps): 36 s on 4 vCPUs (Intel Xeon 6975P-C).", "r²SCAN relaxation in a fixed cell, 2 runs (36 k-points, cell with vacuum): 66 s (36 atoms, 5 steps) and 1.9 min (48 atoms, 6 steps) on 16 vCPUs (AMD EPYC).", "r²SCAN single point, 4 runs: from 23 s (24 atoms, 81 k-points, cell with vacuum) to 2.5 min (12 atoms, 1,215 k-points) on 4 vCPUs (Intel Xeon 6975P-C), summing to 6.2 min.", "r²SCAN single point, 2 runs (cell with vacuum): 53 s (36 atoms, 81 k-points) and 74 s (48 atoms, 45 k-points) on 16 vCPUs (AMD EPYC).", "Together these used 3.2 vCPU-hours.", "These runs were for 3 cuts of its faces together."]}}